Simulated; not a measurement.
{"formula": "CoMn2FeN4", "space_group": "I-4", "property": "band gap", "method": {"name": "HSE06, without phonons or spin–orbit coupling", "program": "dft", "known_error": "In our tests HSE06 and r²SCAN disagreed on which magnets are half-metals, as on Co₂MnSi and Co₂FeSi, and we have no test of one spin's gap against measurement."}, "notes": ["HSE06 exaggerates a metal's splitting of the spins, and can make a half-metal of one that really has no such gap, or no moments.", "The calculation keeps the crystal's symmetry, so it could miss a gap that needs orbitals or charges to order, or atoms to pair.", "The remaining notes are on the crystal's structure and ground state.", "r²SCAN can give a metal moments that are too large, or that the real one lacks, and can choose the wrong order."], "structure": {"cell": {"a": 4.382, "c": 8.764}, "sites": [["Co", "2a", 0, 0, 0], ["Mn", "2b", 0, 0, 0.5], ["Mn", "2c", 0, 0.5, 0.25], ["Fe", "2d", 0, 0.5, 0.75], ["N", "8g", 0.2344, 0.2518, 0.3753]], "relaxed_in": "r²SCAN", "starting_structure": "a calculated one from the Open Quantum Materials Database"}, "values": {"band_gap_eV": 0.0, "gap_of_one_spin_eV": 2.08}, "ground_state": {"method": "r²SCAN", "program": "dft", "energy_above_hull_meV_per_atom": 76, "band_gap_eV": 0.0, "magnetic_order": "ferrimagnetic"}, "notes_on_the_results": {"notes": ["It is a half-metal in HSE06: the majority spin has a gap of 2.08 eV, with the Fermi level about 1.1 eV above the gap's lower edge.", "In r²SCAN it is a half-metal too."]}, "run_times": {"this_property": ["HSE06 single point with band energies, 2 runs (8 atoms, 6×6×6 k-mesh, bands at 13 k-points, spin-polarised): 50 to 55 s each on 16 vCPUs (AMD EPYC).", "PBEsol+U single point, 4 runs (8 atoms, 32 k-points, spin-polarised): 6 to 9 s each on 4 vCPUs (AMD EPYC), summing to 31 s.", "PBEsol+U search for the lowest filling of the orbitals (8 atoms, 32 k-points, spin-polarised, light settings): 6 s on 4 vCPUs (AMD EPYC).", "Together these used 30 vCPU-minutes."]}}